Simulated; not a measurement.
{"formula": "CoCr2Se3S", "space_group": "Cm", "property": "electronic permittivity and Born charges", "method": {"name": "HSE06 perturbation theory, with the ions held, on the structure from r²SCAN, in its magnetic order", "program": "dft", "known_error": "In our tests of HSE06 on 15 magnetic insulators, beside four in which it gave no value or didn't finish, the electronic permittivity was typically 6% from the measured one, and no crystal's mean error was much over 10%, except in two compounds of Eu, whose values were 20 and 51% too high."}, "notes": ["The indices and the reflectance, at normal incidence, hold well below the gap and above the vibrations, and the polarisability is by Clausius and Mossotti's relation. A single permittivity is a mean over directions, and the single index and the reflectance follow from the mean electronic permittivity. The principal indices are listed lowest first, and the birefringence is their spread.", "Tensors have x along a and y in the plane of a and b, and a Born tensor is that of the atom at its site's listed position, with a row for each direction of the field. An element's sites are numbered in the structure's order.", "The structure's stability wasn't tested in HSE06.", "The remaining notes are on the crystal's structure and ground state.", "r²SCAN's large moments can open a gap in a chalcogenide or pnictide of Fe, Co or Ni that is really a metal, as FeSe is, though a real gap may also be over twice as wide.", "r²SCAN can choose the wrong magnetic order, or give one to a crystal that really has none."], "caution": "Some of these results are doubtful; see the notes after them.", "structure": {"cell": {"a": 13.128, "b": 3.608, "c": 6.187, "beta": 118.71}, "sites": [["Co", "2a", 0, 0, 0], ["Cr", "2a", 0.2511, 0, 0.2605], ["Cr", "2a", 0.7366, 0, 0.6968], ["Se", "2a", 0.361, 0, 0.0139], ["Se", "2a", 0.6276, 0, 0.9507], ["Se", "2a", 0.8776, 0, 0.5347], ["S", "2a", 0.1249, 0, 0.4349]], "relaxed_in": "r²SCAN", "starting_structure": "a calculated one from the Materials Project"}, "values": {"electronic_permittivity": 10.9, "refractive_index": 3.31, "principal_refractive_indices": [3.165, 3.285, 3.468], "birefringence": 0.302, "reflectance_below_the_gap": 0.287, "electronic_polarisability_Å3_per_formula_unit": 23.6, "electronic_permittivity_tensor": [[10.0, 0, 0], [0, 12.0, 0], [0, 0, 10.8]], "born_charges_e": [{"site": "Co", "mean": 2.4, "tensor": [[2.94, 0, 0.98], [0, 2.46, 0], [1.2, 0, 1.8]]}, {"site": "Cr1", "mean": 2.04, "tensor": [[1.09, 0, -0.57], [0, 2.69, 0], [-0.67, 0, 2.33]]}, {"site": "Cr2", "mean": 2.24, "tensor": [[1.24, 0, -0.56], [0, 2.96, 0], [-0.71, 0, 2.51]]}, {"site": "Se1", "mean": -1.89, "tensor": [[-1.75, 0, -0.04], [0, -2.57, 0], [-0.05, 0, -1.34]]}, {"site": "Se2", "mean": -2.01, "tensor": [[-1.92, 0, 0.06], [0, -2.67, 0], [0, 0, -1.45]]}, {"site": "Se3", "mean": -1.23, "tensor": [[-0.66, 0, 0.03], [0, -1.25, 0], [0.13, 0, -1.78]]}, {"site": "S", "mean": -1.54, "tensor": [[-0.94, 0, 0.09], [0, -1.61, 0], [0.1, 0, -2.08]]}]}, "ground_state": {"method": "r²SCAN", "program": "dft", "energy_above_hull_meV_per_atom": 43, "magnetic_order": "antiferromagnetic"}, "notes_on_the_results": {"notes": ["Where the gap without exact exchange is narrow or closed, as it is here, HSE06's electronic permittivity can be far off."]}, "run_times": {"this_property": ["HSE06 single point (14 atoms, 36 k-points, spin-polarised): 2.1 min on 16 vCPUs (Intel Xeon).", "HSE06 DFPT permittivity and Born charges with their ground state (14 atoms, 36 k-points, further k-points of its own for the field's response, spin-polarised): 86 min on 32 vCPUs (Intel Xeon).", "Together these used 47 vCPU-hours."]}}